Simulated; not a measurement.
{"formula": "Ti3O5", "space_group": "C2/m", "property": "band gap and magnetic moments under pressure", "method": {"name": "r²SCAN+U (U = 1.4 eV on Ti), from cells of slightly less and more volume with the shape and atoms relaxed, at 0 K", "program": "dft", "known_error": "In our tests of r²SCAN on nine mostly stiff crystals without moments, the gap's dE/d ln V was on average 1.0 eV from the measured one and its dE/dP 7 meV per GPa, though a soft crystal's error per GPa can be many times that, and those tests say nothing of a magnet's slopes."}, "notes": ["The remaining notes are on the crystal's structure and ground state.", "A real form can lie above another if it is made at high pressure or temperature. DFT can also misrank two forms, as r²SCAN puts rutile above anatase, and hcp Co above bcc.", "r²SCAN+U can choose the wrong magnetic order, or give one to a crystal that really has none.", "A U can give moments to a compound with one d electron that really has none, as it does the metal SrVO₃, and VO₂, whose ions really pair."], "caution": "The crystal's structure or ground state is in some doubt; see the notes after the results.", "structure": {"cell": {"a": 9.949, "b": 3.808, "c": 9.506, "beta": 91.58}, "sites": [["Ti", "4i", 0.0605, 0, 0.3579], ["Ti", "4i", 0.1336, 0, 0.0479], ["Ti", "4i", 0.2144, 0, 0.7318], ["O", "4i", 0.0465, 0, 0.8462], ["O", "4i", 0.1249, 0, 0.5631], ["O", "4i", 0.2467, 0, 0.2435], ["O", "4i", 0.3187, 0, 0.9384], ["O", "4i", 0.3991, 0, 0.6583]], "relaxed_in": "r²SCAN+U (U = 1.4 eV on Ti)", "starting_structure": "a measured one from the Crystallography Open Database"}, "values": {"gap_slope_with_pressure_meV_per_GPa": -20.5, "gap_slope_with_log_volume_eV": 2.95, "least_direct_gap_slope_with_log_volume_eV": 2.95, "log_moment_slope_with_log_volume": 1.59, "hydrostatic_bulk_modulus_GPa": 144}, "ground_state": {"method": "r²SCAN+U", "program": "dft", "energy_above_hull_meV_per_atom": 16, "band_gap_eV": 0.65, "magnetic_order": "antiferromagnetic"}, "notes_on_the_results": {"notes": ["With 2% less and more volume (steps of 0.02 in ln V), and the shape and atoms relaxed, in the same magnetic order, the pressure changes by +2.97 and −2.80 GPa, which is a bulk modulus of 144 GPa. Each 1% of volume changes a by 0.46%, b by 0.16% and c by 0.38%, and the angles too.", "The r²SCAN+U gap changes by −62 meV when squeezed and by +56 meV when stretched, so dE/d ln V is 2.95 eV and dE/dP is −20.5 meV per GPa.", "The gap stays direct, so the least direct gap has nearly the same slope.", "The integral of the spin density's size, which is 0.22 μB per atom, changes by −3.29% when squeezed and by +3.06% when stretched, so d ln m/d ln V is 1.59.", "The remaining notes are on the crystal's structure and ground state.", "The crystal lies 16 meV per atom above another structure of this formula, one from the Materials Project in space group C2/m too but with its atoms arranged differently."]}, "run_times": {"this_property": ["r²SCAN+U relaxation in a fixed cell, 7 runs (16 atoms, 240 k-points, spin-polarised): from 2.4 min (3 steps) to 8.2 min (8 steps) on 16 vCPUs, summing to 31 min.", "r²SCAN+U single point with band energies, 3 runs (16 atoms, 240 k-points, bands at 52 k-points, spin-polarised): 64 to 92 s each on 16 vCPUs, summing to 4.0 min.", "Together these used 9.4 vCPU-hours."]}}